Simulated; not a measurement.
{"formula": "Li2ZnS2", "space_group": "P3m1", "property": "effective masses", "method": {"name": "r²SCAN without spin–orbit coupling or phonons, as the bare bands' conductivity masses, averaged over each edge's carriers at 300 K", "program": "The DFT code and BoltzTraP2 26.3.1", "known_error": "In our tests against HSE06 with spin–orbit coupling, r²SCAN's mean masses were 8% off for the electrons of 12 semiconductors and 13% off for the holes of nine, which were mostly too light."}, "notes": ["A carrier's mass is the harmonic mean over directions.", "The distance to the next band is the least at one k-point, among the states within 0.1 eV of the edge.", "The remaining notes are on the crystal's structure and ground state.", "The gap in r²SCAN is typically 20 to 30% too narrow, by our tests."], "structure": {"cell": {"a": 3.881, "c": 6.333}, "sites": [["Li", "1a", 0, 0, 0], ["Li", "1b", "1/3", "2/3", 0.2938], ["Zn", "1c", "2/3", "1/3", 0.7289], ["S", "1a", 0, 0, 0.6033], ["S", "1c", "2/3", "1/3", 0.1011]], "relaxed_in": "r²SCAN", "starting_structure": "a calculated one, made by putting other elements into a structure from the Materials Project or the Crystallography Open Database and relaxing it with the learned potential PET-OMat"}, "values": {"electron_mass_mₑ": 0.25, "electron_masses_by_direction_mₑ": {"in the ab plane": 0.22, "along c": 0.35}, "electron_density_of_states_mass_mₑ": 0.25, "effective_density_of_conduction_states_at_300_K_per_cm3": 3.1e+18, "conduction_bottom_at": "Γ", "distance_to_the_next_conduction_band_eV": 2.97, "hole_mass_mₑ": 0.85, "hole_masses_by_direction_mₑ": {"in the ab plane": 2.3, "along c": 0.38}, "hole_density_of_states_mass_mₑ": 1.3, "effective_density_of_valence_states_at_300_K_per_cm3": 3.7e+19, "valence_top_at": "Γ", "distance_to_the_next_valence_band_eV": 0.04}, "ground_state": {"method": "r²SCAN", "program": "dft", "energy_above_hull_meV_per_atom": 42, "magnetic_order": "none"}, "run_times": {"this_property": ["r²SCAN single point with band energies, 6 runs (5 atoms, 144 k-points): from 4 s (bands at 82 k-points) to 11 s (bands at 320 k-points) on 4 vCPUs, summing to 41 s.", "BoltzTraP2, band interpolation and Boltzmann transport (5 atoms, 4 bands, 259 irreducible k-points): 42 s on 4 vCPUs (AMD EPYC).", "Together these used 5.5 vCPU-minutes."]}}